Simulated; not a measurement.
{"formula": "HfAlB4", "space_group": "P6/mmm", "property": "orbital make-up of the electronic states", "method": {"name": "r²SCAN, with Löwdin's projections of the states", "program": "our DFT code", "known_error": "In our tests on 61 crystals, our DFT code and VASP agreed within 0.05 eV on a centre and 1 point on a share nine times in ten, but another choice of orbitals often changes a share by 10 to 60% of itself, and typically moves a centre by 0.1 eV, or by 0.3 for an early metal's d and 0.7 for a metal's p."}, "notes": ["Our DFT code projects the states on free atoms' orbitals, made orthogonal by Löwdin's method, and our own script averages over energy, so counts and shares are approximate.", "A shell's centre is the mean energy of the middle 80% of its filled states, over all its element's atoms, and its marks are the means around their 10% and 90% points. Its count includes its share of the bonds, so a formally empty shell has one too.", "Energies are from the Fermi level, and states are counted down to −17 eV. A shell may have gaps between its marks, so its centre is a mean and needn't be a level. Weight in a distant band can pull a mark far out, and the centre too.", "Densities of states are of both spins, and are converged to about 5%, except beside narrow peaks and in dips. Those at the Fermi level are averaged over about 0.1 eV, so beside a steep edge they take in its tail.", "The rest of the states lies in shells that aren't named, such as most elements' outer s, or in no orbital, as between the atoms. Most metals' empty p shells aren't projected on, so their neighbours' counts and shares take in part of that weight.", "These states are calculated without spin–orbit coupling, which would split Hf 5d."], "structure": {"cell": {"a": 3.042, "c": 6.893}, "sites": [["Hf", "1a", 0, 0, 0], ["Al", "1b", 0, 0, 0.5], ["B", "4h", "1/3", "2/3", 0.2654]], "relaxed_in": "r²SCAN", "starting_structure": "a calculated one from the Open Quantum Materials Database"}, "values": {"filled_shells": {"Hf 5d": {"electrons_per_atom": 3.0, "centre_eV": -3.72, "lower_mark_eV": -9.5, "upper_mark_eV": -0.6}, "Al 3p": {"electrons_per_atom": 1.4, "centre_eV": -8.2, "lower_mark_eV": -13.4, "upper_mark_eV": -2.8}, "B 2p": {"electrons_per_atom": 2.7, "centre_eV": -5.27, "lower_mark_eV": -10.4, "upper_mark_eV": -1.8}}, "states_at_the_fermi_level_per_eV_per_atom": 0.21, "mean_states_per_eV_per_atom_in_ranges_from_the_fermi_level": {"−1.5 to 0 eV": 0.18, "−0.3 to 0 eV": 0.18, "0 to 0.3 eV": 0.2, "0 to 1.5 eV": 0.12}, "shares_at_the_fermi_level_percent": {"Hf 5d": 48, "B 2p": 32, "Al 3p": 3, "the rest": 17}, "states_at_the_fermi_level_per_eV_per_atom_of_its_element": {"Hf 5d": 0.61, "Al 3p": 0.037, "B 2p": 0.1}}, "ground_state": {"method": "r²SCAN", "program": "our DFT code", "energy_above_hull_meV_per_atom": 91, "magnetic_order": "none"}, "notes_on_the_results": {"notes": ["Within 1.5 eV of the Fermi level the density of states, per eV and atom and averaged over about 0.1 eV, is highest (0.22) at +0.05 eV. Within 1.5 eV of the Fermi level it is lowest (0.060) at +0.95 eV."]}, "run_times": {"this_property": ["Our DFT code, r²SCAN single point with density of states (6 atoms, 845 k-points, 6,250-point k-mesh for the density of states): 24 s on 4 vCPUs (Intel Xeon)."]}}